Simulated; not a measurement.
{"formula": "Zr2Fe2Al", "space_group": "Cmmm", "property": "electric field gradients and quadrupole couplings", "method": {"name": "r²SCAN", "program": "dft", "known_error": "In our tests on 74 crystals, none a known magnet or with a U, 83 quadrupole couplings lay typically 10% from the measured ones, but small ones can be far off, and in four salts with nearly degenerate d orbitals Fe's Mössbauer splittings were mostly 1.6 to 3 times too large."}, "notes": ["The gradients are for atoms at rest. Vzz is the tensor's principal value of largest size. A coupling is the size of eQVzz/h, for the isotope's tabulated quadrupole moment Q (Stone, IAEA, INDC(NDS)-0833, 2021).", "The gradients are those of the magnetic state, whose order, uneven filling of the orbitals or slight distortion can give a site a gradient or an asymmetry that the structure's symmetry forbids. Where it makes a site's atoms differ, the largest is given. An NQR line leaves out the hyperfine field of that order, which would split it.", "The remaining notes are on the crystal's structure and ground state.", "r²SCAN puts the magnetic metals Cr, Fe and Co too low in energy beside many of their compounds, so one that has been made can seem unstable, most of all where that element is among its competing phases.", "r²SCAN can give a metal moments that are too large, or that the real one lacks, and can choose the wrong order."], "caution": "Some of these results are doubtful; see the notes after them.", "structure": {"cell": {"a": 3.616, "b": 13.663, "c": 3.463}, "sites": [["Zr", "4i", 0, 0.1269, 0], ["Fe", "4j", 0, 0.3041, 0.5], ["Al", "2c", 0.5, 0, 0.5]], "relaxed_in": "r²SCAN", "starting_structure": "a guess, made by putting other elements into a structure that a learned potential had relaxed, and scaling its cell"}, "values": {"sites": {"Zr": {"Vzz_1e21_V_per_m2": -2.04, "asymmetry": 0.8, "isotope": "91Zr", "quadrupole_coupling_size_MHz": 8.69, "highest_NQR_line_MHz": 2.37}, "Fe": {"Vzz_1e21_V_per_m2": 6.28, "asymmetry": 0.99}, "Al": {"Vzz_1e21_V_per_m2": -2.49, "asymmetry": 0.01, "Vzz_axis": "along b (towards a neighbouring Fe)", "isotope": "27Al", "quadrupole_coupling_size_MHz": 8.81, "highest_NQR_line_MHz": 2.64}}}, "ground_state": {"method": "r²SCAN", "program": "dft", "energy_above_hull_meV_per_atom": 169, "magnetic_order": "ferromagnetic"}, "notes_on_the_results": {"notes": ["By Löwdin's projections, Al's p orbital along the axis of Vzz holds 0.95 electrons, and the two across it 0.81 each on average. These counts move charge from anions to cations, so they compare only between sites with like neighbours, and to about 0.03 electron. In our tests an imbalance of under 0.2 electron followed the gradient poorly.", "At Zr and Fe, a coarser mesh of k-points may change the gradient by up to a quarter, or by 0.04 × 10²¹ V/m² where it is small.", "Where the asymmetry is near 1, Vzz's sign and axis say little."]}, "run_times": {"this_property": ["r²SCAN single point with electric field gradients, 2 runs (5 atoms, spin-polarised): 53 s (2,160 k-points) and 1.9 min (4,608 k-points) on 16 vCPUs (Intel Xeon).", "r²SCAN single point (5 atoms, 1,024 k-points, spin-polarised): 2.2 min on 4 vCPUs (Intel Xeon).", "Together these used 53 vCPU-minutes."]}}